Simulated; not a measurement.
{"formula": "RhPdCuGa", "space_group": "F-43m", "property": "plasma frequency and Fermi velocity", "method": {"name": "r²SCAN", "program": "The DFT code and BoltzTraP2 26.3.1", "known_error": "In our tests on 28 metals, its plasma frequencies missed the measured ones by 13% in the median and were mostly too high, most of all in the magnets Fe and FeSn, at 1.7 and 2.6 times the measured."}, "notes": ["BoltzTraP2 interpolated the bands from 145 irreducible k-points. The sums over the Fermi surface are at 300 K, without spin–orbit coupling. The plasma frequency is Drude's, unscreened. All electrons are taken to have one mean free path λ, which isn't calculated. Correlations that make electrons heavier are left out."], "values": {"plasma_frequency_eV": 5.29, "rms_fermi_velocity_1e5_m_per_s": 8.7, "resistivity_times_mean_free_path_1e-16_ohm_m2": 15.3}, "structure": {"cell": {"a": 5.974}, "sites": [["Rh", "4a", 0, 0, 0], ["Pd", "4b", 0.5, 0.5, 0.5], ["Cu", "4c", 0.25, 0.25, 0.25], ["Ga", "4d", 0.75, 0.75, 0.75]], "relaxed_in": "r²SCAN", "starting_structure": "a calculated one from the Alexandria database"}, "ground_state": {"method": "r²SCAN", "program": "dft", "energy_above_hull_meV_per_atom": 9, "magnetic_order": "none"}, "notes_on_the_results": {"notes": ["On their own k-mesh, these sums have 0.19 states per eV and atom at the Fermi level."]}, "run_times": {"this_property": ["r²SCAN single point with band energies, 3 runs (4 atoms, 9×9×9 k-mesh): from 9 s (bands at 56 k-points) to 18 s (bands at 320 k-points) on 4 vCPUs (AMD EPYC), summing to 38 s.", "BoltzTraP2, band interpolation and Boltzmann transport, 2 runs (4 atoms, 4 bands): 9 s (145 irreducible k-points) and 10 s (56 irreducible k-points) on 4 vCPUs (Intel Xeon).", "Together these used 3.8 vCPU-minutes."]}}